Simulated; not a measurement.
{"material": "amorphous SiO₂/largely crystalline HfO₂ with an oxide layer of 75% Ba and 25% W", "family": "dipole layers between amorphous silica and largely crystalline hafnia", "design": {"dopant": "W", "codopant": "Ba", "share": 75}, "added_cations_1e14_per_cm2": {"Ba": 5.44, "W": 1.81}, "method": "Learned potentials made this structure. NEP89 quenched the two films, and PET-MAD relaxed them, and then, with every mass set to 25 u, melted the middle of the stack at 5000 K, held it at 3200 K for 4.5 ps, cooled it to 1400 K in 9 ps and then to 100 K, and relaxed it. r²SCAN at 500 eV (PAW, Γ point, dipole correction) then relaxed it for up to 12 steps, towards 0.12 eV/Å. Atoms tagged 0 stayed where the potentials put them, and those tagged 2 moved as one body. The undoped stacks' and crystalline oxides' values were calculated beforehand in the DFT code, with the same PAW files. A threshold shift is the vacuum step of a blank, which is the same stack with a layer of HfO₂, less this stack's.", "check_against_measurements": "This method missed its check: for six elements, differences between mean shifts were 0.32 V off, where 0.25 was allowed and predicting no change gives 0.44. That supports a large change's direction, and not its size. The other quantities are unchecked. No measured shift was compared for Ba. No measured shift was compared for W.", "limits": "There is no silicon channel, gate metal or fixed charge, and the layer was put at the interface by hand. The potentials have no explicit long-range electrostatics. PET-MAD's energies favour large dipoles more than r²SCAN's do, so it probably exaggerates differences between layers. The slab's free faces can set its gap. The melt's height is fixed by an assumed volume for each oxide, which the added thickness mostly repeats.", "note": "This is one small glass. Its step scatters from glass to glass by 0.6 to 1.2 V, depending on the layer, so only the mean of many is a prediction. A state's shares are as the DFT code divides it among the atoms, and another division would give other shares.", "zero_of_the_shifts": "The blank only adds HfO₂ to HfO₂, which should shift nothing, yet its vacuum step lies 0.26 ± 0.05 V from that of the stack with no layer, for an unknown cause. So the zero of these shifts is unsure by about that much, and those from the blank were mostly more negative than the measured ones.", "threshold_shift_of_all_cells_V": {"mean": -1.109, "standard_error": 0.077, "cells": 126, "mean_from_the_stack_with_no_layer": -0.844}, "r2SCAN": {"vacuum_step_hafnia_less_silica_eV": -1.184, "slab_gap_eV": 3.142, "highest_filled_state_shares": {"Si": 0.05, "O": 0.94, "Hf": 0.0, "Ba": 0.01, "W": 0.0}, "lowest_empty_state_shares": {"Si": 0.01, "O": 0.4, "Hf": 0.04, "Ba": 0.01, "W": 0.54}, "threshold_shift_V": -0.733, "largest_force_left_eV_per_angstrom": 1.188, "dopants": {"Ba": {"effective_coordination_number": 6.33, "oxygen_bond_angstrom": 2.754, "share_of_its_oxygens_on_Si": 0.71, "share_of_its_oxygens_on_Hf": 0.32}, "W": {"effective_coordination_number": 4.54, "oxygen_bond_angstrom": 1.853, "share_of_its_oxygens_on_Si": 0.22, "share_of_its_oxygens_on_Hf": 0.56}}, "Si_O_Si_bridges": 41, "oxygens_on_one_Si": 14, "O_O_bonds": 0}, "structure_from_the_learned_potentials": {"cell_angstrom": [10.5, 10.5, 30.0], "elements": "Si Si O O Si O Si O O O O O Si O O O Si O O O O Si O O Si O O O O O Si O O O O O O Si O O Si O O O Si O O O O O O Si O Si O O O Si O Si Si O Si Si Si Si Si O Si O Si O O O O Hf O Hf O O Hf O O Hf Hf Hf O Hf Hf O Hf O O O O O O O O Hf Hf O O O Hf Hf O Hf O O O O O Hf O O Hf Hf O O O Hf O O O O O Hf O O O Hf Hf O O O O Hf Hf Hf O O O O O O Ba O O Ba O Ba Ba O Ba O O W O W Ba O O O", "tags": "11101100101010010100111100111001100011101110011100100000011110100000011022212222111112112111122221212221221222112112221111211121112221221121212111111111111111111111", "positions_angstrom": [[9.67, 7.234, 13.887], [6.87, 6.66, 12.881], [1.639, 9.212, 10.108], [8.092, 8.083, 7.797], [0.303, 3.112, 9.086], [2.308, 10.181, 14.068], [3.524, 4.917, 7.822], [3.116, 3.634, 6.878], [3.257, 7.876, 13.123], [4.098, 6.416, 5.33], [4.215, 3.202, 11.4], [0.769, 2.7, 5.901], [3.083, 9.773, 9.857], [2.774, 8.664, 6.3], [2.64, 6.227, 7.463], [7.752, 1.367, 9.626], [5.498, 5.743, 5.963], [0.534, 4.526, 9.703], [1.29, 6.825, 5.375], [4.812, 10.078, 5.894], [4.114, 8.633, 10.605], [4.402, 4.644, 10.624], [4.701, 9.345, 14.734], [3.244, 0.745, 10.642], [6.309, 0.128, 6.089], [5.06, 5.32, 7.469], [4.552, 2.161, 18.778], [4.012, 6.007, 11.478], [3.373, 4.641, 9.392], [6.863, 2.955, 7.532], [2.055, 2.389, 6.857], [5.188, 2.012, 9.293], [9.787, 7.506, 15.461], [10.346, 6.828, 7.716], [1.585, 2.335, 8.416], [8.13, 5.674, 8.81], [7.017, 1.623, 14.404], [8.462, 1.729, 13.753], [5.813, 7.779, 12.291], [6.619, 6.899, 5.906], [9.858, 4.332, 14.661], [10.21, 2.06, 10.256], [9.283, 7.717, 10.048], [3.594, 10.123, 8.33], [2.75, 7.057, 6.069], [7.499, 5.987, 11.55], [5.887, 4.781, 10.03], [8.482, 1.392, 12.069], [6.418, 1.572, 5.329], [9.166, 7.465, 5.475], [8.181, 3.723, 10.645], [3.431, 10.082, 6.723], [10.021, 4.987, 5.964], [7.791, 7.989, 6.189], [2.642, 0.963, 6.359], [6.151, 4.342, 5.355], [6.517, 0.387, 7.674], [3.127, 8.876, 14.483], [7.074, 10.018, 16.338], [4.248, 7.601, 11.873], [4.601, 1.678, 10.775], [9.66, 3.036, 7.884], [7.462, 5.088, 10.194], [9.029, 7.041, 8.636], [10.364, 6.546, 6.105], [6.956, 3.012, 5.899], [6.589, 1.735, 8.559], [8.534, 3.008, 5.502], [9.867, 3.431, 6.31], [5.595, 0.887, 11.708], [8.659, 2.214, 10.69], [7.341, 9.453, 5.636], [6.074, 7.445, 24.664], [8.466, 9.194, 22.657], [3.267, 0.444, 24.612], [2.36, 7.355, 17.782], [5.745, 2.194, 22.854], [9.883, 0.441, 23.143], [6.074, 0.445, 24.665], [3.217, 9.195, 22.655], [9.512, 6.446, 17.22], [9.152, 5.313, 18.961], [9.991, 3.896, 20.988], [1.538, 2.29, 20.881], [8.881, 2.296, 19.997], [7.218, 9.194, 24.242], [0.993, 5.188, 17.894], [5.669, 2.192, 20.391], [4.632, 7.444, 23.138], [4.018, 6.267, 18.534], [8.057, 5.518, 20.626], [2.024, 4.387, 20.694], [1.753, 1.503, 16.755], [5.745, 5.694, 22.852], [3.216, 2.195, 22.656], [0.825, 0.441, 24.668], [3.216, 5.698, 22.656], [10.281, 1.132, 20.811], [8.515, 3.945, 24.617], [3.671, 5.669, 20.46], [1.97, 5.691, 24.243], [6.074, 3.945, 24.666], [0.495, 9.193, 22.855], [7.235, 1.31, 19.5], [7.219, 5.694, 24.243], [1.97, 2.192, 24.243], [7.323, 3.615, 20.507], [7.219, 2.193, 24.243], [0.824, 3.942, 24.671], [3.265, 3.944, 24.611], [6.372, 6.267, 20.072], [4.34, 7.547, 21.052], [8.466, 2.195, 22.658], [3.605, 9.341, 20.499], [5.545, 7.464, 16.202], [3.266, 7.445, 24.614], [9.882, 7.442, 23.143], [4.633, 3.945, 23.139], [4.876, 0.333, 21.004], [0.432, 7.734, 17.85], [4.656, 3.929, 21.028], [0.505, 5.607, 19.992], [0.494, 5.692, 22.856], [10.055, 5.634, 13.656], [2.027, 6.929, 19.921], [6.102, 5.113, 17.117], [0.494, 2.192, 22.858], [2.974, 1.02, 18.243], [3.474, 5.764, 15.902], [9.723, 6.862, 20.954], [0.826, 7.442, 24.668], [1.971, 9.191, 24.242], [9.882, 3.942, 23.144], [9.494, 2.498, 18.07], [8.515, 7.444, 24.617], [8.515, 0.443, 24.615], [7.899, 7.371, 17.746], [6.061, 6.926, 18.245], [4.634, 0.446, 23.14], [0.664, 3.23, 17.233], [5.744, 9.195, 22.852], [0.689, 3.608, 15.225], [8.466, 5.696, 22.658], [0.015, 8.177, 12.932], [8.952, 3.301, 13.795], [2.852, 9.278, 18.575], [0.694, 0.082, 12.168], [6.02, 5.773, 13.924], [8.059, 7.495, 13.531], [0.151, 9.917, 16.076], [4.472, 0.389, 16.813], [4.442, 1.458, 14.036], [0.993, 6.686, 10.869], [5.009, 3.646, 15.26], [7.429, 9.465, 10.988], [2.556, 8.262, 15.886], [9.104, 4.784, 16.046], [5.492, 9.374, 16.523], [1.686, 2.577, 18.929], [5.137, 5.372, 15.593], [6.926, 2.38, 16.896], [5.43, 8.878, 18.34], [9.591, 0.731, 14.265], [2.456, 0.598, 20.305]]}, "structure_after_r2SCAN": {"cell_angstrom": [10.5, 10.5, 30.0], "elements": "Si Si O O Si O Si O O O O O Si O O O Si O O O O Si O O Si O O O O O Si O O O O O O Si O O Si O O O Si O O O O O O Si O Si O O O Si O Si Si O Si Si Si Si Si O Si O Si O O O O Hf O Hf O O Hf O O Hf Hf Hf O Hf Hf O Hf O O O O O O O O Hf Hf O O O Hf Hf O Hf O O O O O Hf O O Hf Hf O O O Hf O O O O O Hf O O O Hf Hf O O O O Hf Hf Hf O O O O O O Ba O O Ba O Ba Ba O Ba O O W O W Ba O O O", "tags": "11101100101010010100111100111001100011101110011100100000011110100000011022212222111112112111122221212221221222112112221111211121112221221121212111111111111111111111", "positions_angstrom": [[10.054, 7.518, 13.609], [7.164, 6.577, 12.938], [1.874, 9.252, 10.236], [8.092, 8.083, 7.797], [0.314, 3.137, 9.057], [2.957, 10.698, 13.716], [3.524, 4.917, 7.822], [3.116, 3.634, 6.878], [3.72, 8.21, 13.109], [4.098, 6.416, 5.33], [4.267, 3.345, 11.422], [0.769, 2.7, 5.901], [3.302, 9.809, 9.9], [2.774, 8.664, 6.3], [2.64, 6.227, 7.463], [7.764, 1.285, 9.629], [5.498, 5.743, 5.963], [0.559, 4.556, 9.645], [1.29, 6.825, 5.375], [4.812, 10.078, 5.894], [4.432, 8.719, 10.548], [4.444, 4.781, 10.644], [5.41, 9.85, 14.39], [3.449, 0.789, 10.649], [6.309, 0.128, 6.089], [5.06, 5.32, 7.469], [5.656, 2.561, 18.496], [4.056, 6.152, 11.496], [3.412, 4.722, 9.412], [6.863, 2.955, 7.532], [2.055, 2.389, 6.857], [5.248, 2.112, 9.335], [10.565, 7.864, 15.081], [10.346, 6.828, 7.716], [1.585, 2.335, 8.416], [8.13, 5.674, 8.81], [7.568, 2.402, 14.359], [8.976, 2.162, 13.653], [6.132, 7.657, 12.22], [6.619, 6.899, 5.906], [10.649, 4.65, 14.22], [10.236, 2.072, 10.192], [9.333, 7.686, 10.039], [3.594, 10.123, 8.33], [2.75, 7.057, 6.069], [7.768, 5.798, 11.666], [5.929, 5.001, 10.103], [8.7, 1.519, 12.1], [6.418, 1.572, 5.329], [9.166, 7.465, 5.475], [8.1, 3.641, 10.495], [3.431, 10.082, 6.723], [10.021, 4.987, 5.964], [7.791, 7.989, 6.189], [2.642, 0.963, 6.359], [6.151, 4.342, 5.355], [6.517, 0.387, 7.674], [3.798, 9.448, 14.223], [7.986, 10.214, 15.645], [4.544, 7.702, 11.825], [4.731, 1.802, 10.85], [9.66, 3.036, 7.884], [7.525, 5.094, 10.216], [9.029, 7.041, 8.636], [10.364, 6.546, 6.105], [6.956, 3.012, 5.899], [6.589, 1.735, 8.559], [8.534, 3.008, 5.502], [9.867, 3.431, 6.31], [5.774, 1.179, 11.835], [8.685, 2.188, 10.626], [7.341, 9.453, 5.636], [7.329, 7.866, 24.238], [9.722, 9.615, 22.231], [4.522, 0.865, 24.186], [3.432, 7.839, 17.367], [7.0, 2.616, 22.427], [11.138, 0.862, 22.716], [7.329, 0.866, 24.238], [4.472, 9.616, 22.229], [10.543, 6.721, 16.815], [10.158, 5.679, 18.561], [11.247, 4.252, 20.547], [2.712, 2.718, 20.463], [10.064, 2.669, 19.619], [8.473, 9.615, 23.816], [1.903, 5.363, 17.476], [6.856, 2.608, 20.043], [5.887, 7.866, 22.711], [5.224, 6.551, 17.961], [9.174, 5.944, 20.243], [3.247, 4.772, 20.222], [2.887, 1.876, 16.281], [7.0, 6.115, 22.426], [4.471, 2.617, 22.229], [2.08, 0.862, 24.242], [4.471, 6.119, 22.229], [11.456, 1.495, 20.434], [9.77, 4.366, 24.19], [4.862, 6.06, 20.004], [3.225, 6.113, 23.816], [7.329, 4.367, 24.24], [1.75, 9.614, 22.428], [8.402, 1.708, 19.162], [8.474, 6.115, 23.816], [3.224, 2.613, 23.816], [8.522, 4.025, 20.132], [8.474, 2.614, 23.817], [2.079, 4.364, 24.244], [4.52, 4.365, 24.184], [7.522, 6.741, 19.661], [5.506, 7.959, 20.592], [9.721, 2.616, 22.232], [4.87, 9.792, 20.075], [6.224, 7.924, 15.95], [4.521, 7.866, 24.187], [11.137, 7.863, 22.716], [5.888, 4.366, 22.712], [6.131, 0.744, 20.618], [1.483, 7.941, 17.476], [5.894, 4.388, 20.616], [1.644, 5.951, 19.501], [1.749, 6.113, 22.43], [10.716, 6.016, 13.259], [3.223, 7.236, 19.411], [7.306, 5.727, 16.75], [1.749, 2.614, 22.431], [4.066, 1.448, 17.866], [3.963, 6.509, 15.826], [10.924, 7.224, 20.488], [2.081, 7.863, 24.241], [3.226, 9.612, 23.815], [11.137, 4.363, 22.717], [10.584, 2.761, 17.649], [9.77, 7.866, 24.191], [9.77, 0.864, 24.189], [9.088, 7.922, 17.376], [7.284, 7.505, 17.875], [5.889, 0.867, 22.713], [1.69, 3.5, 16.732], [6.999, 9.616, 22.426], [1.541, 3.963, 14.703], [9.721, 6.117, 22.231], [-0.102, 8.614, 12.517], [9.712, 3.626, 13.372], [3.978, 9.752, 18.224], [1.056, 0.454, 12.074], [6.283, 5.766, 14.043], [8.386, 7.387, 13.59], [0.743, 10.272, 16.016], [5.56, 0.939, 16.466], [4.872, 2.155, 14.102], [1.162, 6.774, 10.659], [5.233, 4.112, 16.0], [7.953, 9.451, 11.334], [3.29, 9.035, 15.696], [9.982, 5.094, 15.649], [6.372, 9.83, 16.086], [2.707, 2.903, 18.497], [5.64, 5.822, 15.844], [7.916, 3.06, 16.726], [6.559, 9.428, 17.969], [10.074, 1.197, 14.297], [3.684, 1.046, 19.962]]}, "run_times": ["melt and quench of 2 cells with the learned potential PET-MAD, 64 runs (164 atoms): 1,806 to 5,911 s each on 4 vCPUs (AMD EPYC, Intel Xeon).", "r²SCAN relaxation, 127 runs (164 atoms): 127 to 850 s each on 16 vCPUs (AMD EPYC, Intel Xeon).", "HSE06 single point, 4 runs (164 atoms): 457 to 719 s each on 16 vCPUs (AMD EPYC)."]}